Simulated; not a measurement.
{"material": "amorphous La₀.₉Zr₀.₁O₁.₅₅ on GaAs", "family": "amorphous insulators on silicon, germanium and other cubic channels", "design": {"channel": "GaAs", "host": "La", "guest": "Zr", "share": 0.1, "nitrogen": 0}, "what": "one cell of amorphous La₀.₉Zr₀.₁O₁.₅₅", "formula": "La32Zr4O56", "method": "Quenched from the melt with the learned potential PET-MAD, which also gave the vibrations, and relaxed with its cell in r²SCAN (our DFT code). The gap with vibrations is from one snapshot, so its difference from the gap at rest is noisy. A gap is at Γ. It passes over one filled level for every 20 anions, and up to as many empty ones that are spread over fewer than ten atoms. The optical permittivity is from r²SCAN in VASP.", "check_against_measurements": {"summary": "This method failed its check, against internal photoemission from one group on 12 channels and photoemission from seven groups on silicon. Between channels, a change in the insulator's conduction edge over the channel's valence edge was 0.68 eV off (root mean square), where 0.5 was allowed and predicting no change gives 0.70. A change of insulator was 0.69 eV off for electrons, against 0.64, and 0.87 for holes, against 0.92. Without silica, both were about twice as far off as predicting no change. Against internal photoemission, the conduction edges of insulators other than silica lay 0.5 eV too low on silicon, on average, and 0.5 eV too high on germanium. Barriers for holes were 0.7 eV too high on average, and Al₂O₃'s and HfO₂'s on silicon 0.9 to 2.3 eV too high. Nine of the alloy channels weren't compared, SiGe among them. The channel's gap, which the barrier for electrons subtracts, is unchecked, as are the density, the permittivity and the bonds.", "properties": {}}, "caveats": ["By our own rule, a cell is partly crystallised if its cations' strongest Bragg peak is over half a perfect crystal's. Glassy ones have 0.15 to 0.4 of it, and some lie between.", "The hybrid's gaps of these glasses can miss those of real films by about 2 eV either way. Silica's is 9.9 eV against a measured 8.9 (Afanas'ev and Stesmans, 2000)."], "quench_ps": 13.8, "partly_crystallised": true, "density_g_cm3": 6.198, "optical_permittivity_zz": 4.339, "gap_ev": {"r2scan": 3.834, "hse06": 4.819, "dielectric_dependent_pbe0": 5.39, "dielectric_dependent_pbe0_with_vibrations": 5.335}, "cations": {"La": {"anions_around": 6.531, "median_bond_angstrom": 2.455}, "Zr": {"anions_around": 5.75, "median_bond_angstrom": 2.113}}, "largest_force_left_ev_angstrom": 0.033, "structure_from_learned_potential": {"lattice_angstrom": [[11.484, 0.0, 0.0], [0.0, 11.484, 0.0], [0.0, 0.0, 11.484]], "sites_fractional": [["O", 0.3797, 0.1085, 0.5641], ["O", 0.249, 0.0958, 0.2593], ["Zr", 0.6693, 0.9754, 0.1197], ["La", 0.7294, 0.5417, 0.1932], ["O", 0.0376, 0.7523, 0.7604], ["La", 0.521, 0.2305, 0.6634], ["La", 0.176, 0.7115, 0.3504], ["La", 0.4854, 0.2277, 0.0262], ["O", 0.1938, 0.5332, 0.4751], ["O", 0.0293, 0.2534, 0.5065], ["O", 0.3883, 0.9455, 0.3702], ["O", 0.6295, 0.9496, 0.9486], ["O", 0.6492, 0.7297, 0.7814], ["La", 0.3529, 0.5664, 0.1256], ["La", 0.5757, 0.7281, 0.989], ["O", 0.0912, 0.2425, 0.0128], ["O", 0.047, 0.8871, 0.2845], ["O", 0.5006, 0.5357, 0.8918], ["O", 0.7851, 0.8762, 0.2099], ["La", 0.7249, 0.5489, 0.5214], ["La", 0.7651, 0.0927, 0.8425], ["O", 0.2296, 0.7315, 0.1319], ["O", 0.2454, 0.9412, 0.7649], ["Zr", 0.3826, 0.1363, 0.3832], ["O", 0.1358, 0.7841, 0.533], ["O", 0.9883, 0.6286, 0.3169], ["O", 0.6658, 0.3535, 0.1166], ["La", 0.8679, 0.803, 0.3935], ["O", 0.1663, 0.5413, 0.9614], ["O", 0.4846, 0.8441, 0.6592], ["La", 0.1801, 0.1031, 0.8916], ["O", 0.0236, 0.1289, 0.7484], ["O", 0.3695, 0.0648, 0.0028], ["O", 0.5535, 0.1867, 0.4306], ["O", 0.3369, 0.2204, 0.7956], ["La", 0.016, 0.3972, 0.9095], ["La", 0.206, 0.2219, 0.6151], ["O", 0.9091, 0.9887, 0.4874], ["O", 0.5287, 0.8705, 0.1583], ["O", 0.8034, 0.7267, 0.5905], ["La", 0.6971, 0.4271, 0.9028], ["Zr", 0.6761, 0.8558, 0.65], ["O", 0.1512, 0.9457, 0.013], ["O", 0.3697, 0.6445, 0.329], ["La", 0.467, 0.6445, 0.7129], ["La", 0.2193, 0.2814, 0.1723], ["La", 0.9718, 0.9139, 0.1011], ["O", 0.9226, 0.4763, 0.5348], ["O", 0.7397, 0.6069, 0.9961], ["La", 0.3195, 0.931, 0.1494], ["La", 0.0449, 0.4179, 0.3834], ["La", 0.9166, 0.3127, 0.6595], ["O", 0.2756, 0.2767, 0.4265], ["La", 0.1931, 0.7622, 0.8972], ["La", 0.3904, 0.4716, 0.4439], ["La", 0.0944, 0.5975, 0.6389], ["O", 0.9772, 0.7466, 0.9988], ["O", 0.4273, 0.4155, 0.6413], ["La", 0.8525, 0.7045, 0.8318], ["O", 0.8239, 0.9117, 0.7489], ["La", 0.8715, 0.2444, 0.1257], ["La", 0.0178, 0.936, 0.6594], ["O", 0.3997, 0.7954, 0.9164], ["La", 0.5395, 0.762, 0.3449], ["La", 0.3097, 0.9065, 0.562], ["La", 0.7333, 0.0937, 0.4834], ["La", 0.4512, 0.9688, 0.8274], ["O", 0.1932, 0.4806, 0.2263], ["O", 0.157, 0.0388, 0.5354], ["O", 0.8265, 0.0543, 0.0442], ["La", 0.0578, 0.0831, 0.3724], ["O", 0.9159, 0.4453, 0.1005], ["O", 0.6269, 0.0309, 0.6914], ["La", 0.0436, 0.5996, 0.1211], ["O", 0.7324, 0.2491, 0.6251], ["O", 0.6239, 0.4343, 0.3607], ["O", 0.7768, 0.2125, 0.317], ["O", 0.8434, 0.2785, 0.9084], ["La", 0.3137, 0.431, 0.8352], ["O", 0.5989, 0.2351, 0.8588], ["O", 0.5497, 0.6251, 0.165], ["O", 0.4339, 0.2657, 0.2474], ["O", 0.2682, 0.6265, 0.7435], ["O", 0.8631, 0.4978, 0.7907], ["O", 0.5314, 0.6208, 0.5206], ["O", 0.7242, 0.6621, 0.3569], ["Zr", 0.6134, 0.2786, 0.2843], ["O", 0.604, 0.1241, 0.1678], ["O", 0.348, 0.3742, 0.0328], ["O", 0.0318, 0.2509, 0.2546], ["O", 0.1231, 0.3933, 0.7314], ["O", 0.6719, 0.8929, 0.4735]]}, "structure_after_r2scan": {"lattice_angstrom": [[11.412, -0.003, -0.037], [-0.003, 11.307, -0.1], [-0.037, -0.1, 11.849]], "sites_fractional": [["O", 0.3852, 0.1149, 0.5563], ["O", 0.2597, 0.0907, 0.2524], ["Zr", 0.6696, 0.972, 0.1203], ["La", 0.7264, 0.5401, 0.188], ["O", 0.0356, 0.7497, 0.761], ["La", 0.5255, 0.2304, 0.666], ["La", 0.1816, 0.719, 0.357], ["La", 0.4913, 0.2342, 0.0274], ["O", 0.1984, 0.5289, 0.4762], ["O", 0.0294, 0.2584, 0.5101], ["O", 0.3847, 0.9389, 0.378], ["O", 0.6309, 0.9373, 0.9531], ["O", 0.6483, 0.7193, 0.7705], ["La", 0.3465, 0.5681, 0.13], ["La", 0.5712, 0.7208, 0.9821], ["O", 0.0887, 0.2458, 0.0127], ["O", 0.045, 0.8919, 0.2912], ["O", 0.5023, 0.524, 0.8708], ["O", 0.7872, 0.8797, 0.2116], ["La", 0.7306, 0.5485, 0.5105], ["La", 0.776, 0.0876, 0.8462], ["O", 0.2218, 0.7381, 0.1434], ["O", 0.2474, 0.9405, 0.7717], ["Zr", 0.3871, 0.1328, 0.3797], ["O", 0.143, 0.7861, 0.538], ["O", 0.9932, 0.6324, 0.3207], ["O", 0.6709, 0.3432, 0.1189], ["La", 0.8669, 0.8073, 0.3907], ["O", 0.1662, 0.5478, 0.969], ["O", 0.4834, 0.8434, 0.6666], ["La", 0.1723, 0.1065, 0.8852], ["O", 0.9897, 0.1148, 0.7641], ["O", 0.3666, 0.0744, 0.9967], ["O", 0.5569, 0.1836, 0.4227], ["O", 0.3299, 0.221, 0.7904], ["La", 0.0126, 0.4055, 0.9153], ["La", 0.2197, 0.2422, 0.6075], ["O", 0.9106, 0.9929, 0.4903], ["O", 0.5321, 0.8621, 0.1584], ["O", 0.8035, 0.7331, 0.5808], ["La", 0.6978, 0.4248, 0.8934], ["Zr", 0.6747, 0.855, 0.6479], ["O", 0.1488, 0.951, 0.0097], ["O", 0.3727, 0.6435, 0.3274], ["La", 0.467, 0.6336, 0.6986], ["La", 0.2207, 0.2759, 0.1717], ["La", 0.9767, 0.9188, 0.1089], ["O", 0.9303, 0.4837, 0.5388], ["O", 0.739, 0.6034, 0.9903], ["La", 0.3261, 0.9309, 0.1363], ["La", 0.0454, 0.4209, 0.3823], ["La", 0.9183, 0.3179, 0.6594], ["O", 0.2682, 0.2668, 0.416], ["La", 0.1875, 0.7633, 0.8987], ["La", 0.3917, 0.4628, 0.4301], ["La", 0.0987, 0.5993, 0.6373], ["O", 0.9744, 0.7511, 0.001], ["O", 0.409, 0.4029, 0.6245], ["La", 0.8501, 0.707, 0.8343], ["O", 0.8203, 0.9035, 0.7507], ["La", 0.8782, 0.2443, 0.1253], ["La", 0.0128, 0.9341, 0.6584], ["O", 0.3904, 0.8062, 0.9403], ["La", 0.5391, 0.7682, 0.344], ["La", 0.3134, 0.9162, 0.5708], ["La", 0.7348, 0.0986, 0.4843], ["La", 0.4509, 0.9702, 0.8366], ["O", 0.1927, 0.4784, 0.2305], ["O", 0.1565, 0.0476, 0.5527], ["O", 0.8253, 0.0525, 0.0455], ["La", 0.0653, 0.0861, 0.3835], ["O", 0.9184, 0.4486, 0.1104], ["O", 0.6348, 0.0349, 0.6886], ["La", 0.0428, 0.6083, 0.128], ["O", 0.7256, 0.2745, 0.6188], ["O", 0.6494, 0.4287, 0.3524], ["O", 0.7759, 0.1891, 0.3065], ["O", 0.8433, 0.2819, 0.9161], ["La", 0.3103, 0.4308, 0.8422], ["O", 0.5972, 0.2271, 0.8595], ["O", 0.5453, 0.6143, 0.1506], ["O", 0.4352, 0.2835, 0.2564], ["O", 0.2704, 0.6236, 0.7506], ["O", 0.8643, 0.4969, 0.791], ["O", 0.5321, 0.6118, 0.5146], ["O", 0.7222, 0.6648, 0.3499], ["Zr", 0.6186, 0.2715, 0.2794], ["O", 0.5822, 0.1146, 0.1683], ["O", 0.3464, 0.3759, 0.0341], ["O", 0.0352, 0.2453, 0.2581], ["O", 0.1177, 0.3903, 0.7398], ["O", 0.6661, 0.8983, 0.4764]]}, "run_times": ["r²SCAN and HSE06 on the channel's crystal in our DFT code (8 atoms): 46 s on 16 vCPUs (Intel Xeon).", "melt, quench and vibrations of the glass with PET-MAD, 6 runs (92 atoms): 1,346 to 2,226 s each on 4 vCPUs (AMD EPYC).", "r²SCAN relaxation of the glass in our DFT code, 6 runs (92 atoms): 296 to 988 s each on 16 vCPUs (AMD EPYC, Intel Xeon).", "levels of the glass in our DFT code, once with HSE06 and twice with dielectric-dependent PBE0, 6 runs (92 atoms): 270 to 587 s each on 16 vCPUs (AMD EPYC, Intel Xeon).", "melt and quench of the insulator on the channel with PET-MAD, 10 runs (220 atoms): 519 to 2,746 s each on 16 vCPUs (AMD EPYC, Intel Xeon).", "r²SCAN relaxation of the stack in our DFT code, 10 runs (220 atoms): 257 to 1,021 s each on 16 vCPUs (AMD EPYC, Intel Xeon)."]}